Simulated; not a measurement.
{"formula": "Y2Ni5Ge3", "space_group": "Cmc2_1", "property": "orbital make-up of the electronic states", "method": {"name": "r²SCAN, with Löwdin's projections of the states", "program": "our DFT code", "known_error": "In our tests on 61 crystals, our DFT code and VASP agreed within 0.05 eV on a centre and 1 point on a share nine times in ten, but another choice of orbitals often changes a share by 10 to 60% of itself, and typically moves a centre by 0.1 eV, or by 0.3 for an early metal's d and 0.7 for a metal's p."}, "notes": ["Our DFT code projects the states on free atoms' orbitals, made orthogonal by Löwdin's method, and our own script averages over energy, so counts and shares are approximate.", "A shell's centre is the mean energy of the middle 80% of its filled states, over all its element's atoms, and its marks are the means around their 10% and 90% points. Its count includes its share of the bonds, so a formally empty shell has one too.", "Energies are from the Fermi level, and states are counted down to −12 eV, or −17 for Y 4d, Ge 4s and Ge 4p. A shell may have gaps between its marks, so its centre is a mean and needn't be a level. Weight in a distant band can pull a mark far out, and the centre too.", "Densities of states are of both spins, and are converged to about 5%, except beside narrow peaks and in dips. Those at the Fermi level are averaged over about 0.1 eV, so beside a steep edge they take in its tail.", "The rest of the states lies in shells that aren't named, such as most elements' outer s, or in no orbital, as between the atoms. Most metals' empty p shells aren't projected on, so their neighbours' counts and shares take in part of that weight.", "The d shell of Y is wide enough to take in part of the neighbours' states, so its weight in the filled states and at the Fermi level can be too high."], "structure": {"cell": {"a": 3.913, "b": 23.355, "c": 6.687}, "sites": [["Y", "4a", 0, 0.0218, 0], ["Y", "4a", 0, 0.342, 0.4624], ["Ni", "4a", 0, 0.1052, 0.6637], ["Ni", "4a", 0, 0.2123, 0.6699], ["Ni", "4a", 0, 0.213, 0.3004], ["Ni", "4a", 0, 0.3515, 0.9929], ["Ni", "4a", 0, 0.4475, 0.8203], ["Ge", "4a", 0, 0.113, 0.2982], ["Ge", "4a", 0, 0.2542, 0.985], ["Ge", "4a", 0, 0.4481, 0.1914]], "relaxed_in": "r²SCAN", "starting_structure": "a calculated one from the Alexandria database"}, "values": {"filled_shells": {"Y 4d": {"electrons_per_atom": 2.2, "centre_eV": -2.61, "lower_mark_eV": -7.5, "upper_mark_eV": -0.4}, "Ni 3d": {"electrons_per_atom": 8.9, "centre_eV": -2.05, "lower_mark_eV": -3.6, "upper_mark_eV": -0.9}, "Ge 4s": {"electrons_per_atom": 1.4, "centre_eV": -9.46, "lower_mark_eV": -10.8, "upper_mark_eV": -5.4}, "Ge 4p": {"electrons_per_atom": 3.2, "centre_eV": -3.63, "lower_mark_eV": -5.7, "upper_mark_eV": -0.9}}, "states_at_the_fermi_level_per_eV_per_atom": 0.71, "mean_states_per_eV_per_atom_in_ranges_from_the_fermi_level": {"−1.5 to 0 eV": 1.11, "−0.3 to 0 eV": 0.64, "0 to 0.3 eV": 0.62, "0 to 1.5 eV": 0.49}, "shares_at_the_fermi_level_percent": {"Ni 3d": 53, "Y 4d": 19, "Ge 4p": 19, "Ge 4s": 1, "the rest": 7}, "states_at_the_fermi_level_per_eV_per_atom_of_its_element": {"Y 4d": 0.67, "Ni 3d": 0.75, "Ge 4s": 0.033, "Ge 4p": 0.44}}, "ground_state": {"method": "r²SCAN", "program": "our DFT code", "energy_above_hull_meV_per_atom": 48, "magnetic_order": "none"}, "notes_on_the_results": {"notes": ["Within 1.5 eV of the Fermi level the density of states, per eV and atom and averaged over about 0.1 eV, is highest (2.53) at −1.35 eV. It stays above half of that from −2.93 to −1.12 eV, which reaches beyond those 1.5 eV. Within 1.5 eV of the Fermi level it is lowest (0.26) at +1.40 eV."]}, "run_times": {"this_property": ["Our DFT code, r²SCAN single point with density of states (20 atoms, 486 k-points, 2,890-point k-mesh for the density of states): 8.1 min on 16 vCPUs (Intel Xeon)."]}}